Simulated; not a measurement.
{"formula": "Ge5Si11", "space_group": "P1", "property": "band gap under pressure", "method": {"name": "r²SCAN, from cells of slightly less and more volume with the shape and atoms relaxed, at 0 K", "program": "dft", "known_error": "In our tests of r²SCAN on nine mostly stiff crystals without moments, the gap's dE/d ln V was on average 1.0 eV from the measured one and its dE/dP 7 meV per GPa, though a soft crystal's error per GPa can be many times that."}, "values": {"gap_slope_with_pressure_meV_per_GPa": -16.8, "gap_slope_with_log_volume_eV": 1.5, "least_direct_gap_slope_with_log_volume_eV": 1.26, "hydrostatic_bulk_modulus_GPa": 89.2}, "structure": {"cell": {"a": 6.746, "b": 10.303, "c": 10.304, "alpha": 81.78, "beta": 83.73, "gamma": 70.9}, "sites": [["Ge", "1a", 0, 0, 0], ["Ge", "1a", 0.0012, 0.2508, 0.2502], ["Ge", "1a", 0.0026, 0.8747, 0.3741], ["Ge", "1a", 0.3693, 0.6746, 0.7389], ["Ge", "1a", 0.3714, 0.4253, 0.4812], ["Ge", "1a", 0.3719, 0.0438, 0.6136], ["Ge", "1a", 0.4946, 0.4347, 0.6924], ["Ge", "1a", 0.5025, 0.1852, 0.4356], ["Ge", "1a", 0.8723, 0.7317, 0.5513], ["Ge", "1a", 0.8784, 0.3564, 0.674], ["Si", "1a", 0.0007, 0.6251, 0.1264], ["Si", "1a", 0.0001, 0.375, 0.8794], ["Si", "1a", 0.3711, 0.2931, 0.8656], ["Si", "1a", 0.3738, 0.547, 0.1103], ["Si", "1a", 0.3793, 0.17, 0.2312], ["Si", "1a", 0.3799, 0.7965, 0.3584], ["Si", "1a", 0.379, 0.9192, 0.9876], ["Si", "1a", 0.4967, 0.8105, 0.562], ["Si", "1a", 0.4994, 0.3132, 0.0637], ["Si", "1a", 0.4984, 0.0608, 0.8182], ["Si", "1a", 0.5018, 0.9369, 0.188], ["Si", "1a", 0.502, 0.5654, 0.3093], ["Si", "1a", 0.5016, 0.6868, 0.9424], ["Si", "1a", 0.8707, 0.2367, 0.0467], ["Si", "1a", 0.8692, 0.9836, 0.7971], ["Si", "1a", 0.8729, 0.8577, 0.1716], ["Si", "1a", 0.8732, 0.4874, 0.2966], ["Si", "1a", 0.874, 0.608, 0.9261], ["Si", "1a", 0.878, 0.1089, 0.4239], ["Si", "1a", 0.9922, 0.7503, 0.7564], ["Si", "1a", 0.9958, 0.4991, 0.4983], ["Si", "1a", 0.9956, 0.1209, 0.6269]], "relaxed_in": "r²SCAN", "starting_structure": "a calculated one from the Open Quantum Materials Database"}, "ground_state": {"method": "r²SCAN", "program": "dft", "energy_above_hull_meV_per_atom": 7, "band_gap_eV": 0.74, "magnetic_order": "none"}, "notes_on_the_results": {"notes": ["With 2% less and more volume (steps of 0.02 in ln V), and the shape and atoms relaxed, the pressure changes by +1.86 and −1.71 GPa, which is a bulk modulus of 89.2 GPa. Each 1% of volume changes a by 0.33%, b by 0.33% and c by 0.34%, and the angles too.", "The r²SCAN gap changes by −31 meV when squeezed and by +29 meV when stretched, so dE/d ln V is 1.50 eV and dE/dP is −16.8 meV per GPa.", "The least direct gap changes by −26 meV when squeezed and by +25 meV when stretched, so its dE/d ln V is 1.26 eV and its dE/dP is −14.1 meV per GPa.", "The remaining notes are on the crystal's structure and ground state.", "At its size, the gap in r²SCAN is typically 20 to 40% too narrow, by our tests, and can be under half the real one."]}, "run_times": {"this_property": ["r²SCAN relaxation in a fixed cell, 9 runs (32 atoms, 72 k-points): from 74 s (3 steps) to 2.2 min (4 steps) on 16 vCPUs (AMD EPYC), summing to 16 min.", "r²SCAN single point with band energies, 3 runs (32 atoms): from 29 s (40 k-points, bands at 23 k-points) to 43 s (45 k-points, bands at 39 k-points) on 16 vCPUs (AMD EPYC), summing to 1.7 min.", "Together these used 4.7 vCPU-hours."]}}